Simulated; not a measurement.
{"formula": "BaZnSnS4", "space_group": "Fdd2", "property": "Pockels effect", "method": {"name": "r²SCAN perturbation theory for χ⁽²⁾, the Raman tensors and the Born charges, and r²SCAN+rVV10 finite displacements for the vibrations at Γ, in a clamped cell at 0 K and at low optical frequency", "program": "The DFT code, with our own scripts for combining those by Veithen, Gonze and Ghosez's formula", "known_error": "In our tests on ten bulk crystals with gaps over 1.5 eV in r²SCAN, a main entry was typically 16% from the measured one and 0.6 to 1.3 times it, but three or four times off against films of AlN and GaN, and other entries were rougher."}, "notes": ["r is in Voigt's notation, with x, y and z along a, b and c. Symmetry gives the entries that aren't listed, and all change sign in the inverted crystal.", "Each largest value is over all polarisations of the light and directions of the field. The field's sense, which isn't given, is the one that makes r positive, and its parts' signs follow that.", "A field E changes the refractive index n by −n³rE/2.", "Where a cation has a lone pair, as Pb, Bi and Sn can, r²SCAN can greatly overstate the polar distortion, as it did in PbTiO₃ and Sn₂P₂S₆.", "The values leave out spin–orbit coupling.", "The remaining notes are on the crystal's structure and ground state.", "The gap in r²SCAN+rVV10 is typically 20 to 30% too narrow, by our tests."], "structure": {"cell": {"a": 21.391, "b": 21.868, "c": 12.689}, "sites": [["Ba", "8a", 0, 0, 0.0034], ["Ba", "8a", 0, 0, 0.5], ["Ba", "16b", 0.001, 0.2482, 0.0019], ["Zn", "16b", 0.0723, 0.1253, 0.2143], ["Zn", "16b", 0.1115, 0.1246, 0.7501], ["Sn", "16b", 0.0701, 0.375, 0.2917], ["Sn", "16b", 0.1132, 0.3757, 0.752], ["S", "16b", 0.0277, 0.3759, 0.6327], ["S", "16b", 0.0327, 0.124, 0.8718], ["S", "16b", 0.0457, 0.1261, 0.3886], ["S", "16b", 0.0482, 0.3742, 0.1083], ["S", "16b", 0.1248, 0.4573, 0.3776], ["S", "16b", 0.1263, 0.4569, 0.8791], ["S", "16b", 0.125, 0.0431, 0.1294], ["S", "16b", 0.1245, 0.0432, 0.6266]], "relaxed_in": "r²SCAN+rVV10", "starting_structure": "a measured one from the Crystallography Open Database"}, "values": {"largest_r_pm_per_V": 2.29, "largest_n3r_pm_per_V": 24.3, "largest_n3r_over_the_permittivity_along_the_field_pm_per_V": 3.24, "of_the_largest_r": {"light_polarised": "at θ = 49° from z and φ = 90° from x", "field": "at θ = 78° from z and φ = 90° from x", "electrons_part_pm_per_V": 1.65, "ions_part_pm_per_V": 0.63, "clamped_permittivity_along_the_field": 7.59, "vibrations_that_give_most": [{"frequency_cm-1": 182, "part_pm_per_V": 0.76, "kinetic_energy": "85% on S and 12% on Ba"}, {"frequency_cm-1": 335, "part_pm_per_V": -0.57, "kinetic_energy": "80% on S and 18% on Sn"}, {"frequency_cm-1": 95, "part_pm_per_V": -0.5, "kinetic_energy": "45% on Ba, 39% on Sn and 12% on S"}]}, "of_the_largest_n3r": {"light_polarised": "at θ = 41° from z and φ = 90° from x", "field": "at θ = 88° from z and φ = 90° from x", "refractive_index": 2.214, "r_pm_per_V": 2.24, "electrons_part_pm_per_V": 1.57, "ions_part_pm_per_V": 0.67, "vibrations_that_give_most": [{"frequency_cm-1": 182, "part_pm_per_V": 0.77, "kinetic_energy": "85% on S and 12% on Ba"}, {"frequency_cm-1": 335, "part_pm_per_V": -0.58, "kinetic_energy": "80% on S and 18% on Sn"}]}, "r_pm_per_V": {"r42": -2.26, "r23": -1.77, "r33": 1.26, "r13": 1.11, "r51": 1.08}, "electrons_parts_pm_per_V": {"r42": -1.58, "r23": -1.92, "r33": 1.15, "r13": 1.01, "r51": 0.94}, "ions_parts_pm_per_V": {"r42": -0.68, "r23": 0.15, "r33": 0.11, "r13": 0.1, "r51": 0.14}, "refractive_indices_for_light_polarised": {"along a": 2.232, "along b": 2.101, "along c": 2.315}}, "ground_state": {"method": "r²SCAN+rVV10", "program": "dft", "energy_above_hull_meV_per_atom": 10, "magnetic_order": "none"}, "notes_on_the_results": {"notes": ["The electrons' response keeps r²SCAN's own gap, which is about 2.8 eV on its k-mesh, though a mesh can miss the band edges. The cell is clamped, as above its acoustic resonances, so the part that a piezoelectric strain adds is left out.", "The ratio of n³r to the clamped permittivity along the field is largest for about the same light and field as n³r. That permittivity is 7.52."]}, "run_times": {"this_property": ["r²SCAN DFPT Raman tensors and χ⁽²⁾ with their ground state (56 atoms, 2×2×2 k-mesh, further k-points of its own for the field's response): 23 min on 16 vCPUs (Intel Xeon).", "r²SCAN+rVV10 finite-difference Γ-point phonons with their ground state (56 atoms, 16 k-points): 45 min on 16 vCPUs (Intel Xeon).", "r²SCAN DFPT permittivity and Born charges with their ground state (56 atoms, 16 k-points, further k-points of its own for the field's response): 2.2 min on 16 vCPUs (Intel Xeon).", "Together these used 19 vCPU-hours."]}}